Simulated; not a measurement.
{"formula": "ScCrRh6", "space_group": "P4/mmm", "property": "altermagnetism and spin splitting", "method": {"name": "r²SCAN", "program": "dft", "known_error": "Its classing of a given order agreed with a second analysis for all 137 antiferromagnets in our tests, so it is as sure as the calculated order and structure."}, "notes": ["In the calculated order, spins are opposed in all of the Cr–Cr pairs at 3.83 Å and in none at 5.44 Å. The real crystal's pattern can be another.", "The remaining notes are on the crystal's structure and ground state.", "r²SCAN puts the magnetic metals Cr, Fe and Co too low in energy beside many of their compounds, so one that has been made can seem unstable, most of all where that element is among its competing phases.", "r²SCAN can give a metal moments that are too large, or that the real one lacks, and can choose the wrong order."], "values": {"is_altermagnet": false, "largest_spin_moment_within_a_sphere_μB": 2.64}, "structure": {"cell": {"a": 5.444, "c": 3.827}, "sites": [["Sc", "1a", 0, 0, 0], ["Cr", "1c", 0.5, 0.5, 0], ["Rh", "2f", 0, 0.5, 0], ["Rh", "4k", 0.259, 0.259, 0.5]], "relaxed_in": "r²SCAN", "starting_structure": "a calculated one from the Alexandria database"}, "ground_state": {"method": "r²SCAN", "program": "dft", "energy_above_hull_meV_per_atom": 17, "magnetic_order": "antiferromagnetic"}, "notes_on_the_results": {"notes": ["It isn't an altermagnet, since a translation takes one spin's atoms to the other's, which makes the two spins' bands the same at every k-point. None of the orders that were searched is one."]}}